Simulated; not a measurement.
{"material": "amorphous SiO₂/largely crystalline HfO₂ with an oxide layer of Sn, at 10.9×10¹⁴ cations/cm²", "family": "thinner and thicker dipole layers between amorphous silica and largely crystalline hafnia", "design": {"dopant": "Sn", "codopant": null, "share": 50, "cations": 12}, "added_cations_1e14_per_cm2": {"Sn": 10.88}, "method": "Learned potentials made this structure. NEP89 quenched the two films, and PET-MAD relaxed them, and then, with every mass set to 25 u, melted the middle of the stack at 5000 K, held it at 3200 K for 4.5 ps, cooled it to 1400 K in 9 ps and then to 100 K, and relaxed it. r²SCAN at 500 eV (PAW, Γ point, dipole correction) then relaxed it for up to 12 steps, towards 0.12 eV/Å. Atoms tagged 0 stayed where the potentials put them, and those tagged 2 moved as one body. The undoped stacks' and crystalline oxides' values were calculated beforehand in the DFT code, with the same PAW files. A threshold shift is the vacuum step of a blank, which is the same stack with a layer of HfO₂, less this stack's. The blank's layer has as many cations as this one. What HSE06 adds to the blank is taken from a blank with eight. No cell was tested for whether bonds still join the silica to the hafnia.", "check_against_measurements": "At this dose the method failed its check. With La, Al and Y, mean shifts from the blank were 0.37 V off, where predicting no shift gives 0.29, though the three came out in the measured order. From the stack with no layer, which wasn't the check's zero, they were 0.20 V off. The measured values were interpolated or scaled from other doses, and the other elements and quantities are unchecked at this one. No measured shift was compared for Sn.", "limits": "There is no silicon channel, gate metal or fixed charge, and the layer was put at the interface by hand. The potentials have no explicit long-range electrostatics. PET-MAD's energies favour large dipoles more than r²SCAN's do, so it probably exaggerates differences between layers. The slab's free faces can set its gap. The melt's height is fixed by an assumed volume for each oxide, which the added thickness mostly repeats.", "note": "This is one small glass. Its step scatters from glass to glass by 0.6 to 1.2 V, depending on the layer, so only the mean of many is a prediction. A state's shares are as the DFT code divides it among the atoms, and another division would give other shares.", "zero_of_the_shifts": "The blank only adds HfO₂ to HfO₂, which should shift nothing, yet its vacuum step lies 0.41 ± 0.05 V from that of the stack with no layer, for an unknown cause. So the zero of these shifts is unsure by about that much, and those from the blank were mostly more negative than the measured ones.", "threshold_shift_of_all_cells_V": {"mean": 0.073, "standard_error": 0.07, "cells": 122, "mean_from_the_stack_with_no_layer": 0.473}, "r2SCAN": {"vacuum_step_hafnia_less_silica_eV": -0.888, "slab_gap_eV": 1.835, "highest_filled_state_shares": {"O": 0.95, "Si": 0.0, "Hf": 0.04, "Sn": 0.0}, "lowest_empty_state_shares": {"O": 0.58, "Si": 0.03, "Hf": 0.02, "Sn": 0.37}, "threshold_shift_V": -1.035, "largest_force_left_eV_per_angstrom": 0.077, "dopants": {"Sn": {"effective_coordination_number": 4.85, "oxygen_bond_angstrom": 2.019, "share_of_its_oxygens_on_Si": 0.38, "share_of_its_oxygens_on_Hf": 0.53}}, "Si_O_Si_bridges": 37, "oxygens_on_one_Si": 22, "O_O_bonds": 0}, "structure_from_the_learned_potentials": {"cell_angstrom": [10.5, 10.5, 31.0], "elements": "O O O O O O Si O Si Si Si O O O O O Si Si Si O O O O O O Si Si Si O O O Si O O O O Si O O O O Si O O O O Si Si O O Si Si O O Si O O O O O Si Si Si Si O O O Si O O O Si O O Hf O O Hf Hf Hf O O O Hf O O O O Hf O O O Hf O O Hf O O O O Hf O Hf O O Hf O O O O O O Hf Hf Hf O Hf Hf O O O Hf Hf O Hf O O O Hf O Hf O O O O O O O O Hf Hf O O Hf O O O O O Sn Sn O Sn O Sn Sn Sn O O O O Sn O O O Sn O Sn Sn O O Sn Sn O O O O O O O", "tags": "010001100100101110101101100111011110100001101111011100001100000110101010222211121121122122122121222111221222211122111111122211121211212121222211111111111111111111111111111111111111", "positions_angstrom": [[2.609, 7.785, 8.338], [5.536, 4.687, 19.996], [5.663, 5.964, 8.555], [4.306, 8.141, 6.389], [8.296, 1.01, 6.226], [0.07, 0.106, 10.965], [8.752, 3.294, 11.353], [8.242, 5.737, 7.55], [5.286, 4.387, 8.488], [2.448, 9.776, 17.455], [10.488, 8.053, 6.503], [6.395, 3.799, 7.479], [5.147, 2.629, 12.427], [2.153, 3.563, 5.769], [5.301, 3.703, 9.947], [1.536, 10.006, 8.932], [3.596, 2.815, 12.883], [8.825, 5.439, 6.063], [1.305, 8.39, 9.022], [3.838, 4.085, 7.826], [5.253, 1.058, 10.419], [2.645, 1.805, 12.023], [0.274, 1.742, 6.059], [7.391, 2.537, 10.95], [3.767, 7.592, 14.734], [6.728, 1.001, 6.556], [0.624, 3.317, 6.304], [4.511, 8.448, 15.885], [7.686, 7.052, 9.837], [9.729, 2.319, 12.264], [6.477, 1.127, 8.184], [5.888, 0.114, 9.291], [7.091, 4.661, 22.071], [7.01, 9.659, 9.934], [8.249, 2.961, 15.169], [6.797, 8.0, 7.574], [0.61, 3.648, 9.492], [1.538, 8.068, 5.986], [9.853, 0.628, 8.254], [2.889, 5.972, 6.314], [6.051, 10.086, 6.132], [2.007, 5.147, 11.946], [1.075, 2.086, 9.735], [4.785, 4.361, 5.41], [3.629, 9.703, 16.345], [1.523, 4.684, 10.387], [5.77, 2.51, 10.944], [0.475, 0.612, 9.432], [9.567, 6.902, 5.765], [9.562, 3.756, 10.019], [7.41, 8.339, 10.787], [6.305, 6.346, 16.914], [9.976, 4.324, 5.734], [4.895, 9.647, 8.454], [7.15, 6.618, 8.367], [6.222, 2.207, 5.572], [3.336, 2.559, 14.456], [1.033, 7.908, 10.504], [7.487, 4.775, 5.3], [0.604, 3.731, 7.858], [3.409, 4.463, 6.292], [5.507, 8.925, 7.136], [6.265, 3.812, 5.858], [7.169, 1.671, 15.095], [5.076, 7.445, 17.014], [0.049, 7.833, 8.155], [6.945, 0.904, 13.7], [2.859, 7.511, 6.754], [7.22, 7.041, 15.738], [9.984, 9.557, 6.154], [2.459, 6.709, 12.167], [9.77, 0.587, 6.647], [8.86, 3.531, 23.686], [1.867, 8.782, 23.692], [7.11, 10.196, 24.171], [3.61, 1.136, 25.7], [3.087, 3.083, 17.169], [5.276, 3.155, 17.46], [1.838, 3.113, 21.573], [5.362, 2.283, 25.274], [1.869, 6.897, 20.173], [7.281, 7.404, 21.601], [3.616, 8.827, 25.651], [9.803, 3.908, 13.914], [8.634, 10.224, 20.259], [1.863, 6.06, 23.883], [7.113, 6.386, 25.695], [3.786, 2.206, 21.682], [7.112, 4.946, 24.17], [1.863, 3.532, 23.688], [10.488, 7.381, 13.519], [5.365, 3.529, 23.687], [3.611, 10.195, 24.174], [3.424, 5.382, 18.436], [8.862, 8.78, 23.689], [7.146, 6.017, 20.139], [0.113, 6.386, 25.697], [5.36, 0.808, 23.885], [7.112, 1.137, 25.696], [0.428, 3.274, 16.793], [1.812, 8.47, 21.553], [9.468, 1.502, 18.747], [8.861, 2.283, 25.271], [3.613, 3.578, 25.645], [0.702, 9.25, 19.71], [1.864, 7.531, 25.275], [1.862, 0.81, 23.884], [0.111, 1.138, 25.698], [3.614, 6.384, 25.696], [6.968, 9.939, 18.035], [3.158, 9.923, 18.884], [3.551, 4.68, 21.866], [0.112, 10.197, 24.174], [3.612, 4.946, 24.169], [8.863, 8.696, 21.586], [3.437, 9.963, 21.877], [5.454, 3.35, 21.467], [3.788, 6.065, 20.31], [3.642, 7.511, 21.825], [0.287, 5.883, 18.239], [5.568, 10.263, 20.314], [5.363, 7.532, 25.271], [1.862, 2.283, 25.273], [0.111, 8.828, 25.649], [5.467, 8.648, 21.562], [10.355, 2.179, 21.556], [7.195, 2.23, 21.101], [8.862, 0.807, 23.883], [0.02, 0.605, 20.224], [5.36, 8.78, 23.686], [7.098, 0.833, 19.422], [7.136, 9.789, 22.209], [5.363, 6.058, 23.881], [0.07, 7.385, 21.931], [7.11, 8.829, 25.646], [1.483, 9.664, 12.966], [7.112, 3.58, 25.647], [5.385, 7.252, 20.036], [0.109, 3.579, 25.644], [0.112, 4.947, 24.17], [8.863, 7.532, 25.274], [8.863, 6.059, 23.883], [0.173, 9.991, 22.051], [0.096, 5.882, 20.503], [9.208, 7.377, 19.782], [7.241, 2.64, 18.082], [1.875, 1.502, 20.218], [5.822, 9.294, 15.318], [9.396, 8.299, 16.665], [7.635, 9.295, 16.357], [8.778, 3.411, 21.641], [0.164, 4.626, 22.107], [1.752, 4.496, 17.988], [8.691, 8.802, 11.607], [3.113, 8.332, 13.047], [6.364, 9.518, 13.368], [9.013, 2.473, 17.114], [5.815, 2.045, 15.901], [8.515, 4.435, 12.476], [1.653, 8.381, 17.26], [1.387, 4.184, 19.941], [0.057, 7.904, 18.285], [8.212, 0.761, 16.058], [5.758, 4.86, 16.642], [7.232, 6.328, 18.209], [1.965, 2.088, 15.82], [1.531, 0.548, 16.966], [0.035, 8.597, 12.002], [0.895, 1.188, 12.515], [9.568, 5.34, 15.22], [0.848, 4.648, 12.949], [9.099, 7.182, 14.888], [3.766, 0.712, 20.254], [6.329, 8.082, 11.975], [0.546, 1.988, 14.368], [3.328, 4.325, 12.363], [8.852, 4.733, 20.138], [8.18, 8.973, 14.351], [5.06, 2.059, 19.278], [4.416, 9.764, 12.878]]}, "structure_after_r2SCAN": {"cell_angstrom": [10.5, 10.5, 31.0], "elements": "O O O O O O Si O Si Si Si O O O O O Si Si Si O O O O O O Si Si Si O O O Si O O O O Si O O O O Si O O O O Si Si O O Si Si O O Si O O O O O Si Si Si Si O O O Si O O O Si O O Hf O O Hf Hf Hf O O O Hf O O O O Hf O O O Hf O O Hf O O O O Hf O Hf O O Hf O O O O O O Hf Hf Hf O Hf Hf O O O Hf Hf O Hf O O O Hf O Hf O O O O O O O O Hf Hf O O Hf O O O O O Sn Sn O Sn O Sn Sn Sn O O O O Sn O O O Sn O Sn Sn O O Sn Sn O O O O O O O", "tags": "010001100100101110101101100111011110100001101111011100001100000110101010222211121121122122122121222111221222211122111111122211121211212121222211111111111111111111111111111111111111", "positions_angstrom": [[2.609, 7.785, 8.338], [5.366, 4.22, 19.881], [5.663, 5.964, 8.555], [4.306, 8.141, 6.389], [8.296, 1.01, 6.226], [0.1, 0.014, 10.914], [8.736, 3.182, 11.353], [8.242, 5.737, 7.55], [5.286, 4.387, 8.488], [2.318, 9.414, 17.225], [10.488, 8.053, 6.503], [6.395, 3.799, 7.479], [5.128, 2.573, 12.433], [2.153, 3.563, 5.769], [5.309, 3.704, 9.95], [1.553, 10.0, 8.873], [3.566, 2.717, 12.88], [8.825, 5.439, 6.063], [1.307, 8.394, 9.008], [3.838, 4.085, 7.826], [5.192, 1.059, 10.387], [2.639, 1.685, 12.014], [0.274, 1.742, 6.059], [7.359, 2.464, 10.939], [3.894, 7.219, 14.508], [6.728, 1.001, 6.556], [0.624, 3.317, 6.304], [4.477, 8.072, 15.754], [7.725, 7.055, 9.814], [9.705, 2.162, 12.215], [6.477, 1.127, 8.184], [5.876, 0.119, 9.291], [6.904, 4.213, 22.0], [6.979, 9.66, 9.962], [8.207, 2.695, 15.18], [6.797, 8.0, 7.574], [0.582, 3.596, 9.487], [1.538, 8.068, 5.986], [9.853, 0.628, 8.254], [2.889, 5.972, 6.314], [6.051, 10.086, 6.132], [1.941, 5.006, 11.958], [1.081, 2.05, 9.722], [4.785, 4.361, 5.41], [3.439, 9.251, 16.06], [1.485, 4.62, 10.388], [5.741, 2.488, 10.942], [0.488, 0.581, 9.413], [9.567, 6.902, 5.765], [9.537, 3.68, 10.024], [7.42, 8.328, 10.768], [6.218, 5.988, 16.832], [9.976, 4.324, 5.734], [4.895, 9.647, 8.454], [7.15, 6.618, 8.367], [6.222, 2.207, 5.572], [3.275, 2.447, 14.45], [1.059, 7.896, 10.487], [7.487, 4.775, 5.3], [0.604, 3.731, 7.858], [3.409, 4.463, 6.292], [5.507, 8.925, 7.136], [6.265, 3.812, 5.858], [7.11, 1.422, 15.074], [4.982, 7.083, 16.911], [0.049, 7.833, 8.155], [6.898, 0.692, 13.655], [2.859, 7.511, 6.754], [7.128, 6.65, 15.635], [9.984, 9.557, 6.154], [2.302, 6.588, 12.165], [9.77, 0.587, 6.647], [8.682, 3.054, 23.639], [1.689, 8.306, 23.646], [6.932, 9.719, 24.124], [3.432, 0.66, 25.653], [3.011, 2.685, 17.204], [5.208, 2.808, 17.49], [1.685, 2.666, 21.526], [5.184, 1.806, 25.227], [1.701, 6.477, 20.137], [7.12, 6.944, 21.511], [3.438, 8.351, 25.604], [9.786, 3.66, 13.934], [8.497, 9.802, 20.21], [1.685, 5.584, 23.836], [6.935, 5.91, 25.648], [3.624, 1.735, 21.628], [6.934, 4.469, 24.122], [1.685, 3.056, 23.641], [10.334, 7.131, 13.444], [5.187, 3.052, 23.64], [3.434, 9.718, 24.127], [3.269, 5.066, 18.353], [8.684, 8.303, 23.642], [6.955, 5.571, 20.06], [-0.064, 5.91, 25.65], [5.183, 0.332, 23.838], [6.934, 0.661, 25.648], [0.349, 2.929, 16.746], [1.641, 8.014, 21.538], [9.456, 1.079, 18.658], [8.683, 1.807, 25.224], [3.436, 3.101, 25.598], [0.676, 8.86, 19.666], [1.686, 7.055, 25.228], [1.685, 0.333, 23.838], [-0.066, 0.661, 25.651], [3.436, 5.908, 25.649], [6.833, 9.589, 17.983], [3.108, 9.696, 18.58], [3.407, 4.208, 21.804], [-0.066, 9.72, 24.126], [3.435, 4.469, 24.122], [8.685, 8.251, 21.542], [3.248, 9.495, 21.76], [5.271, 2.893, 21.401], [3.606, 5.625, 20.273], [3.479, 7.039, 21.799], [0.161, 5.491, 18.196], [5.389, 9.802, 20.25], [5.185, 7.056, 25.224], [1.684, 1.806, 25.226], [-0.066, 8.352, 25.602], [5.296, 8.185, 21.511], [10.192, 1.75, 21.497], [7.055, 1.791, 21.081], [8.684, 0.33, 23.836], [-0.125, 0.165, 20.197], [5.183, 8.304, 23.639], [6.925, 0.401, 19.439], [6.958, 9.33, 22.14], [5.185, 5.581, 23.834], [-0.109, 6.923, 21.896], [6.932, 8.352, 25.598], [1.429, 9.487, 12.978], [6.934, 3.103, 25.6], [5.2, 6.801, 19.983], [-0.069, 3.103, 25.597], [-0.066, 4.471, 24.123], [8.685, 7.056, 25.227], [8.685, 5.582, 23.836], [-0.005, 9.527, 22.002], [-0.075, 5.458, 20.453], [9.114, 6.997, 19.722], [7.156, 2.259, 18.109], [1.723, 1.07, 20.171], [5.771, 9.009, 15.3], [9.29, 7.964, 16.666], [7.579, 9.008, 16.332], [8.619, 2.989, 21.596], [-0.022, 4.172, 22.045], [1.632, 4.125, 17.951], [8.696, 8.838, 11.58], [3.068, 8.171, 13.014], [6.314, 9.315, 13.366], [8.925, 2.116, 17.121], [5.753, 1.749, 15.886], [8.507, 4.279, 12.524], [1.512, 8.014, 17.153], [1.28, 3.773, 19.896], [-0.008, 7.511, 18.27], [8.139, 0.466, 16.012], [5.666, 4.492, 16.618], [7.111, 5.995, 18.153], [1.919, 1.803, 15.764], [1.401, 0.155, 16.674], [-0.001, 8.407, 12.005], [0.883, 1.042, 12.459], [9.63, 5.101, 15.235], [0.819, 4.422, 12.953], [9.007, 6.891, 14.872], [3.596, 0.269, 20.162], [6.354, 7.955, 11.93], [0.509, 1.772, 14.307], [3.293, 4.227, 12.358], [8.681, 4.305, 20.074], [8.117, 8.701, 14.346], [4.957, 1.639, 19.29], [4.377, 9.579, 12.822]]}, "run_times": ["melt and quench of 2 cells with the learned potential PET-MAD, 64 runs (180 atoms): 2,368 to 6,278 s each on 4 vCPUs (AMD EPYC, Intel Xeon).", "r²SCAN relaxation, 126 runs (180 atoms): 95 to 953 s each on 16 vCPUs (AMD EPYC, Intel Xeon).", "HSE06 single point, 4 runs (180 atoms): 495 to 912 s each on 16 vCPUs (AMD EPYC, Intel Xeon)."]}